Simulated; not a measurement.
{"formula": "LaCuBN", "space_group": "P4/nmm", "property": "plasma frequency and Fermi velocity", "method": {"name": "r²SCAN", "program": "The DFT code and BoltzTraP2 26.3.1", "known_error": "In our tests on 28 metals, its plasma frequencies missed the measured ones by 13% in the median and were mostly too high, most of all in the magnets Fe and FeSn, at 1.7 and 2.6 times the measured."}, "notes": ["BoltzTraP2 interpolated the bands from 192 irreducible k-points. The sums over the Fermi surface are at 300 K, without spin–orbit coupling. The plasma frequency is Drude's, unscreened. All electrons are taken to have one mean free path λ, which isn't calculated. Correlations that make electrons heavier are left out."], "values": {"plasma_frequency_eV": 5.04, "rms_fermi_velocity_1e5_m_per_s": 5.59, "resistivity_times_mean_free_path_1e-16_ohm_m2": 11.3, "lowest_plasma_frequency_eV": 3.98, "highest_plasma_frequency_eV": 5.49, "resistivity_times_mean_free_path_along_best_axis_1e-16_ohm_m2": 9.64, "resistivity_times_mean_free_path_along_worst_axis_1e-16_ohm_m2": 17.2}, "structure": {"origin_choice": 2, "cell": {"a": 3.727, "c": 7.839}, "sites": [["La", "2c", 0.25, 0.25, 0.3285], ["Cu", "2a", 0.75, 0.25, 0], ["B", "2c", 0.25, 0.25, 0.8353], ["N", "2c", 0.25, 0.25, 0.6528]], "relaxed_in": "r²SCAN", "starting_structure": "a calculated one from the Alexandria database"}, "ground_state": {"method": "r²SCAN", "program": "dft", "energy_above_hull_meV_per_atom": 103, "magnetic_order": "none"}, "notes_on_the_results": {"notes": ["The plasma frequency is 5.49 eV in the ab plane and 3.98 along c, with a root mean square of 5.04. On their own k-mesh, these sums have 0.42 states per eV and atom at the Fermi level.", "The resistivity times λ is 9.64 × 10⁻¹⁶ Ω m² in the ab plane and 17.2 along c, with a harmonic mean of 11.3."]}, "run_times": {"this_property": ["r²SCAN single point with band energies, 2 runs (8 atoms, 432 k-points): 13 s (bands at 75 k-points) and 23 s (bands at 192 k-points) on 4 vCPUs (Intel Xeon).", "r²SCAN single point with band energies (8 atoms, 432 k-points, bands at 320 k-points): 13 s on 16 vCPUs (Intel Xeon).", "BoltzTraP2, band interpolation and Boltzmann transport, 2 runs (8 atoms, 4 bands): 5 s (75 irreducible k-points) and 5 s (192 irreducible k-points) on 4 vCPUs (AMD EPYC).", "Together these used 6.5 vCPU-minutes."]}}